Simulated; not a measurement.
{"formula": "Pd2ZrO6", "space_group": "P-31m", "property": "infrared spectrum", "method": {"name": "r²SCAN, from the harmonic vibrations at Γ and the Born charges", "program": "dft", "known_error": "In our tests of r²SCAN on 200 measured infrared and Raman lines of 41 crystals, half of the frequencies were within 1.6% and nine in ten within 7%, soft ones worst, but no intensity was compared with a measurement."}, "notes": ["By symmetry, the optical modes are 2A1g + 4Eg, seen in Raman spectra alone; 3A2u + 4Eu, seen in infrared spectra alone; and A1u + 2A2g, seen in neither.", "Only a few kinds of bond are examined in naming a mode's motion, so it may also stretch others.", "The lines are at their harmonic, transverse frequencies. Stability away from Γ wasn't calculated. Intensities are areas, averaged over directions and for a mole of the formula as it's written. A relative one has the largest as 100, and is null where symmetry forbids the line. Brackets give the direction of the field that is absorbed. Only the main shares of the kinetic energy are given.", "The remaining notes are on the crystal's structure and ground state.", "In our tests on compounds of Rh, Ir, Pd, Pt or Au with oxygen or a halogen, the gap in r²SCAN was typically 30 to 50% narrower than HSE06's, which may itself be too wide."], "structure": {"cell": {"a": 5.092, "c": 4.53}, "sites": [["Pd", "2c", "1/3", "2/3", 0], ["Zr", "1b", 0, 0, 0.5], ["O", "6k", 0.3426, 0, 0.2369]], "relaxed_in": "r²SCAN", "starting_structure": "a calculated one from the Alexandria database"}, "values": {"infrared_active_lines": 7, "strongest_line_cm-1": 517, "its_intensity_km_per_mol": 5787, "total_intensity_km_per_mol": 10980, "highest_polar_longitudinal_frequency_cm-1": 695, "lines": [{"frequency_cm-1": 197, "symmetry": "A2u (∥ c)", "relative_intensity": 11, "raman_active": false, "kinetic_energy": "Zr 69%, O 23%"}, {"frequency_cm-1": 200, "symmetry": "Eu (⊥ c)", "relative_intensity": 20, "raman_active": false, "kinetic_energy": "Zr 75%"}, {"frequency_cm-1": 205, "symmetry": "A2g", "relative_intensity": null, "raman_active": false, "kinetic_energy": "Pd 84%, O 16%"}, {"frequency_cm-1": 267, "symmetry": "A2u (∥ c)", "relative_intensity": 12, "raman_active": false, "kinetic_energy": "O 81%", "motion": "stretches Zr–O"}, {"frequency_cm-1": 293, "symmetry": "Eg", "relative_intensity": null, "raman_active": true, "kinetic_energy": "O 68%, Pd 32%"}, {"frequency_cm-1": 308, "symmetry": "Eu (⊥ c)", "relative_intensity": 0, "raman_active": false, "kinetic_energy": "O 93%"}, {"frequency_cm-1": 333, "symmetry": "Eg", "relative_intensity": null, "raman_active": true, "kinetic_energy": "Pd 59%, O 41%"}, {"frequency_cm-1": 403, "symmetry": "A1g", "relative_intensity": null, "raman_active": true, "kinetic_energy": "O 100%"}, {"frequency_cm-1": 495, "symmetry": "A2g", "relative_intensity": null, "raman_active": false, "kinetic_energy": "O 84%, Pd 16%", "motion": "stretches Pd–O"}, {"frequency_cm-1": 517, "symmetry": "Eu (⊥ c)", "relative_intensity": 100, "raman_active": false, "kinetic_energy": "O 74%, Pd 26%", "motion": "stretches Pd–O"}, {"frequency_cm-1": 539, "symmetry": "Eg", "relative_intensity": null, "raman_active": true, "kinetic_energy": "O 93%", "motion": "stretches Pd–O"}, {"frequency_cm-1": 542, "symmetry": "A2u (∥ c)", "relative_intensity": 40, "raman_active": false, "kinetic_energy": "O 72%, Pd 28%", "motion": "stretches Pd–O"}, {"frequency_cm-1": 547, "symmetry": "A1u", "relative_intensity": null, "raman_active": false, "kinetic_energy": "O 100%", "motion": "stretches Pd–O"}, {"frequency_cm-1": 581, "symmetry": "Eg", "relative_intensity": null, "raman_active": true, "kinetic_energy": "O 98%", "motion": "stretches Pd–O and Zr–O"}, {"frequency_cm-1": 603, "symmetry": "Eu (⊥ c)", "relative_intensity": 7, "raman_active": false, "kinetic_energy": "O 98%", "motion": "stretches Pd–O and Zr–O"}, {"frequency_cm-1": 728, "symmetry": "A1g", "relative_intensity": null, "raman_active": true, "kinetic_energy": "O 100%", "motion": "stretches Zr–O and Pd–O"}]}, "ground_state": {"method": "r²SCAN", "program": "dft", "energy_above_hull_meV_per_atom": 53, "magnetic_order": "none"}, "notes_on_the_results": {"notes": ["The Born charges, as means over directions and each element's atoms, are 3.52 for Pd, 7.31 for Zr and −2.39 for O. A line's dipole needn't follow from the mean Born charges, since their principal values run from 2.16 to 4.19 for Pd and from −4.03 to −0.54 for O."]}, "run_times": {"this_property": ["r²SCAN DFPT Γ-point phonons, permittivity and Born charges with their ground state (9 atoms, 150 k-points, further k-points of its own for the field's response): 20 s on 16 vCPUs (AMD EPYC)."]}}